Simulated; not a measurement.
{"formula": "Pb2Ni(PO4)2", "space_group": "P2_1/c", "property": "effective masses", "method": {"name": "r²SCAN+U without spin–orbit coupling or phonons, as the bare bands' conductivity masses, averaged over each edge's carriers at 300 K", "program": "The DFT code and BoltzTraP2 26.3.1"}, "notes": ["A carrier's mass is the harmonic mean over directions.", "The distance to the next band is the least at one k-point, among the states within 0.1 eV of the edge.", "Spin–orbit coupling on its heavy atoms can change the masses markedly.", "The moments are held in their order, which a real crystal may have lost at 300 K. Another order, even of nearly the same energy, can halve or double a heavy mass.", "These masses can depend strongly on the U, and with the same U two codes differed by a quarter in one of our tests. Real carriers in such a crystal may hop as small polarons, which are left out.", "The remaining notes are on the crystal's structure and ground state.", "In our tests on oxides of divalent Mn or Ni, the gap in r²SCAN with a U was mostly too narrow, by up to 1.8 eV.", "With spin–orbit coupling a gap in r²SCAN+U is usually too narrow, so it needn't be nearer the real one than the gap without.", "r²SCAN+U can choose the wrong magnetic order, or give one to a crystal that really has none."], "caution": "Some of these results are doubtful; see the notes after them.", "values": {"electron_mass_mₑ": 6.9, "electron_masses_by_direction_mₑ": {"at 16° from [101]": 4.6, "along b": 8.7, "at 10° from [10−1]": 9.4}, "electron_density_of_states_mass_mₑ": 3.4, "effective_density_of_conduction_states_at_300_K_per_cm3": 1.5e+20, "distance_to_the_next_conduction_band_of_its_spin_eV": 0.0, "hole_mass_mₑ": 12, "hole_masses_by_direction_mₑ": {"at 18° from the normal to the ab plane": 8.6, "along b": 13, "at 18° from a": 16}, "hole_density_of_states_mass_mₑ": 10, "effective_density_of_valence_states_at_300_K_per_cm3": 8e+20, "distance_to_the_next_valence_band_of_its_spin_eV": 0.0}, "structure": {"cell": {"a": 5.295, "b": 15.493, "c": 8.464, "beta": 90.13}, "sites": [["Pb", "4e", 0.2357, 0.2366, 0.3183], ["Pb", "4e", 0.2503, 0.0074, 0.6764], ["Ni", "4e", 0.2846, 0.6353, 0.5202], ["P", "4e", 0.2409, 0.6653, 0.9051], ["P", "4e", 0.2564, 0.074, 0.0766], ["O", "4e", 0.0076, 0.1537, 0.5011], ["O", "4e", 0.0406, 0.1379, 0.1173], ["O", "4e", 0.1664, 0.6821, 0.7309], ["O", "4e", 0.1788, 0.5183, 0.6031], ["O", "4e", 0.3487, 0.0962, 0.9063], ["O", "4e", 0.4009, 0.7417, 0.9655], ["O", "4e", 0.3956, 0.5812, 0.925], ["O", "4e", 0.4897, 0.0968, 0.1831]], "relaxed_in": "r²SCAN+U (U = 2.4 eV on Ni)", "starting_structure": "a measured one from the Crystallography Open Database"}, "ground_state": {"method": "r²SCAN+U", "program": "dft", "energy_above_hull_meV_per_atom": 0, "magnetic_order": "antiferromagnetic"}, "notes_on_the_results": {"notes": ["The magnetic cell is twice as large as the crystal's primitive cell. That folds the bands, so the next band can be the same one, brought from another wavevector.", "The remaining notes are on the crystal's structure and ground state.", "The ground state's band edges weren't searched for again with spin–orbit coupling, so its gap with that may be too wide."], "on_the_method": {"known_error": "We have no test on magnets or on bands as narrow as its electrons' and holes', whose masses depend strongly on the functional and the U, and whose real carriers often hop as small polarons."}}, "run_times": {"this_property": ["r²SCAN+U single point with band energies, 10 runs (104 atoms, 32 k-points, spin-polarised): from 2.9 min (bands at 15 k-points) to 10 min (bands at 108 k-points) on 16 vCPUs (AMD EPYC), summing to 80 min.", "BoltzTraP2, band interpolation and Boltzmann transport (104 atoms, 64 bands, 265 irreducible k-points): 8 s on 4 vCPUs (AMD EPYC).", "Together these used 21 vCPU-hours."]}}